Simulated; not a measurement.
{"material": "amorphous SiO₂/largely crystalline HfO₂ with an oxide layer of 75% Ca and 25% W", "family": "dipole layers between amorphous silica and largely crystalline hafnia", "design": {"dopant": "W", "codopant": "Ca", "share": 75}, "added_cations_1e14_per_cm2": {"Ca": 5.44, "W": 1.81}, "method": "Learned potentials made this structure. NEP89 quenched the two films, and PET-MAD relaxed them, and then, with every mass set to 25 u, melted the middle of the stack at 5000 K, held it at 3200 K for 4.5 ps, cooled it to 1400 K in 9 ps and then to 100 K, and relaxed it. r²SCAN at 500 eV (PAW, Γ point, dipole correction) then relaxed it for up to 12 steps, towards 0.12 eV/Å. Atoms tagged 0 stayed where the potentials put them, and those tagged 2 moved as one body. The undoped stacks' and crystalline oxides' values were calculated beforehand in the DFT code, with the same PAW files. A threshold shift is the vacuum step of a blank, which is the same stack with a layer of HfO₂, less this stack's.", "check_against_measurements": "This method missed its check: for six elements, differences between mean shifts were 0.32 V off, where 0.25 was allowed and predicting no change gives 0.44. That supports a large change's direction, and not its size. The other quantities are unchecked. No measured shift was compared for Ca. No measured shift was compared for W.", "limits": "There is no silicon channel, gate metal or fixed charge, and the layer was put at the interface by hand. The potentials have no explicit long-range electrostatics. PET-MAD's energies favour large dipoles more than r²SCAN's do, so it probably exaggerates differences between layers. The slab's free faces can set its gap. The melt's height is fixed by an assumed volume for each oxide, which the added thickness mostly repeats.", "note": "This is one small glass. Its step scatters from glass to glass by 0.6 to 1.2 V, depending on the layer, so only the mean of many is a prediction. A state's shares are as the DFT code divides it among the atoms, and another division would give other shares.", "zero_of_the_shifts": "The blank only adds HfO₂ to HfO₂, which should shift nothing, yet its vacuum step lies 0.26 ± 0.05 V from that of the stack with no layer, for an unknown cause. So the zero of these shifts is unsure by about that much, and those from the blank were mostly more negative than the measured ones.", "threshold_shift_of_all_cells_V": {"mean": -0.67, "standard_error": 0.084, "cells": 128, "mean_from_the_stack_with_no_layer": -0.406}, "r2SCAN": {"vacuum_step_hafnia_less_silica_eV": 0.747, "slab_gap_eV": 2.209, "highest_filled_state_shares": {"O": 0.94, "Si": 0.0, "Hf": 0.05, "Ca": 0.0, "W": 0.0}, "lowest_empty_state_shares": {"O": 0.37, "Si": 0.01, "Hf": 0.01, "Ca": 0.02, "W": 0.58}, "threshold_shift_V": -2.643, "largest_force_left_eV_per_angstrom": 0.119, "dopants": {"Ca": {"effective_coordination_number": 4.74, "oxygen_bond_angstrom": 2.333, "share_of_its_oxygens_on_Si": 0.32, "share_of_its_oxygens_on_Hf": 0.55}, "W": {"effective_coordination_number": 4.19, "oxygen_bond_angstrom": 1.81, "share_of_its_oxygens_on_Si": 0.11, "share_of_its_oxygens_on_Hf": 0.33}}, "Si_O_Si_bridges": 43, "oxygens_on_one_Si": 10, "O_O_bonds": 0}, "structure_from_the_learned_potentials": {"cell_angstrom": [10.5, 10.5, 29.0], "elements": "O O O O Si Si O Si Si Si Si O O Si O O O O Si O O O Si O O O Si Si O Si Si Si Si O O O O Si O O O Si O Si O O O O Si O O O O O O Si Si O Si O O O O O Si O O O O Si O O Hf O O O O O O O O O O O O O O Hf O Hf O Hf O O Hf O O O O O Hf Hf O Hf O O O O O Hf O Hf Hf Hf O Hf O Hf O Hf O O O O O O Hf Hf Hf O Hf O O O Hf Hf Hf O O O O Hf Hf O Ca O O Ca W W Ca O O O O O O O Ca O Ca O Ca O", "tags": "11100110101111110100100100100100010101110111101110000011010011101010010111211112112221122211221212112121222222211222121212121112221211212112111211111111111111111111", "positions_angstrom": [[1.575, 3.388, 10.705], [10.34, 6.113, 12.927], [2.298, 6.117, 13.186], [1.158, 9.436, 7.133], [10.282, 9.322, 7.939], [7.166, 4.292, 11.154], [6.378, 8.853, 11.592], [3.871, 9.848, 6.447], [4.784, 2.901, 12.617], [7.702, 5.45, 6.399], [3.628, 0.311, 9.298], [4.472, 7.265, 10.762], [1.354, 5.997, 10.719], [8.962, 6.272, 12.128], [3.929, 8.748, 12.767], [9.282, 10.28, 15.504], [6.388, 6.367, 6.2], [0.902, 8.274, 11.873], [8.786, 3.986, 8.792], [4.925, 8.612, 6.277], [10.226, 4.493, 9.264], [4.45, 1.598, 8.769], [5.206, 7.167, 6.96], [8.976, 9.396, 11.853], [5.641, 7.363, 8.525], [8.546, 9.056, 5.359], [7.632, 8.812, 12.586], [4.771, 2.083, 7.256], [7.656, 3.997, 5.664], [1.248, 4.688, 9.785], [1.164, 9.407, 5.521], [3.706, 4.853, 7.856], [9.131, 0.048, 5.762], [4.718, 4.989, 9.129], [3.899, 6.18, 6.92], [7.801, 3.449, 9.954], [9.299, 10.493, 7.392], [9.827, 0.754, 16.694], [6.485, 5.721, 10.733], [6.207, 3.419, 12.064], [9.624, 7.906, 7.479], [10.046, 8.57, 10.943], [1.593, 8.421, 15.302], [7.978, 9.32, 15.464], [4.419, 9.983, 10.417], [0.422, 7.996, 5.113], [2.278, 0.888, 10.02], [7.331, 9.563, 13.953], [5.362, 6.348, 9.739], [3.931, 3.467, 7.024], [6.352, 2.299, 7.123], [4.395, 0.877, 6.212], [0.125, 0.099, 5.056], [2.744, 9.601, 5.263], [8.643, 4.677, 18.164], [2.336, 2.021, 11.207], [9.46, 7.758, 5.843], [9.297, 7.11, 10.757], [7.792, 2.586, 6.47], [8.871, 6.288, 5.623], [8.405, 7.767, 15.578], [5.829, 7.813, 18.21], [8.424, 4.777, 12.027], [8.246, 1.367, 5.48], [4.758, 8.794, 11.424], [8.867, 2.793, 7.681], [3.909, 2.473, 11.338], [2.251, 5.004, 8.554], [7.91, 5.144, 8.004], [1.203, 6.649, 12.204], [3.472, 9.816, 8.035], [10.417, 9.296, 9.561], [9.77, 0.75, 19.914], [8.393, 6.035, 20.328], [1.504, 9.577, 23.941], [8.783, 4.685, 15.035], [0.424, 6.165, 19.788], [0.548, 3.728, 18.395], [0.954, 0.658, 16.758], [6.747, 6.079, 23.944], [0.456, 9.54, 20.127], [1.196, 3.423, 15.898], [1.819, 7.827, 22.125], [9.562, 9.582, 23.892], [9.558, 6.086, 23.899], [6.295, 0.792, 18.535], [1.015, 1.308, 19.165], [5.599, 0.829, 23.513], [4.349, 4.336, 21.931], [8.191, 6.082, 22.422], [3.443, 3.9, 17.93], [4.347, 7.789, 19.737], [4.349, 0.829, 21.926], [7.074, 4.331, 22.128], [7.47, 6.105, 15.22], [7.074, 0.83, 22.128], [3.178, 6.145, 20.292], [4.305, 6.089, 23.89], [8.398, 7.804, 18.426], [0.449, 6.079, 16.498], [5.603, 4.331, 23.516], [2.0, 2.485, 17.665], [7.073, 7.831, 22.131], [4.168, 4.296, 19.803], [1.822, 0.829, 22.124], [9.601, 0.83, 21.938], [9.561, 2.58, 23.893], [6.748, 9.581, 23.944], [1.819, 4.333, 22.119], [2.937, 9.578, 22.408], [4.306, 9.582, 23.881], [4.71, 1.04, 19.76], [7.06, 9.491, 18.659], [0.356, 0.829, 23.519], [9.6, 4.333, 21.939], [5.598, 7.83, 23.517], [6.547, 5.4, 16.849], [0.357, 4.33, 23.52], [3.391, 0.873, 18.174], [0.354, 7.828, 23.523], [8.378, 9.643, 20.301], [1.503, 6.075, 23.942], [5.562, 9.488, 20.044], [1.504, 2.582, 23.936], [5.583, 5.863, 19.728], [3.173, 2.568, 20.338], [7.178, 6.194, 18.631], [2.939, 6.08, 22.411], [8.189, 9.581, 22.42], [4.306, 2.581, 23.88], [9.852, 4.519, 19.835], [6.748, 2.58, 23.94], [4.121, 10.124, 15.411], [0.64, 8.329, 17.968], [8.191, 2.58, 22.419], [1.882, 9.925, 18.692], [2.938, 2.582, 22.406], [5.628, 6.468, 14.641], [8.812, 2.572, 20.152], [9.601, 7.827, 21.938], [3.176, 6.384, 16.231], [9.991, 4.183, 16.567], [9.909, 7.828, 19.783], [4.348, 7.829, 21.928], [4.84, 8.124, 16.219], [1.824, 1.576, 12.655], [5.631, 2.926, 19.639], [2.204, 9.885, 13.681], [1.688, 7.354, 16.69], [4.745, 1.29, 15.31], [7.348, 2.621, 18.125], [3.363, 2.311, 15.628], [3.112, 8.273, 17.918], [4.096, 4.009, 13.544], [6.798, 9.607, 16.495], [7.896, 7.194, 12.95], [5.078, 1.54, 13.508], [6.025, 2.131, 16.18], [1.772, 3.765, 13.83], [9.25, 2.268, 16.567], [4.498, 4.6, 16.062], [9.039, 0.232, 18.056], [4.406, 6.271, 12.923], [3.092, 9.513, 20.241]]}, "structure_after_r2SCAN": {"cell_angstrom": [10.5, 10.5, 29.0], "elements": "O O O O Si Si O Si Si Si Si O O Si O O O O Si O O O Si O O O Si Si O Si Si Si Si O O O O Si O O O Si O Si O O O O Si O O O O O O Si Si O Si O O O O O Si O O O O Si O O Hf O O O O O O O O O O O O O O Hf O Hf O Hf O O Hf O O O O O Hf Hf O Hf O O O O O Hf O Hf Hf Hf O Hf O Hf O Hf O O O O O O Hf Hf Hf O Hf O O O Hf Hf Hf O O O O Hf Hf O Ca O O Ca W W Ca O O O O O O O Ca O Ca O Ca O", "tags": "11100110101111110100100100100100010101110111101110000011010011101010010111211112112221122211221212112121222222211222121212121112221211212112111211111111111111111111", "positions_angstrom": [[1.636, 3.248, 10.56], [10.439, 6.18, 12.982], [2.397, 6.209, 13.237], [1.158, 9.436, 7.133], [10.282, 9.322, 7.939], [7.262, 4.361, 11.202], [6.537, 8.937, 11.752], [3.871, 9.848, 6.447], [4.891, 3.033, 12.698], [7.702, 5.45, 6.399], [3.73, 0.265, 9.338], [4.64, 7.308, 10.868], [1.401, 5.86, 10.796], [9.04, 6.372, 12.244], [4.05, 8.931, 12.772], [9.418, 10.72, 15.694], [6.388, 6.367, 6.2], [1.025, 8.24, 11.767], [8.786, 3.986, 8.792], [4.925, 8.612, 6.277], [10.246, 4.483, 9.231], [4.45, 1.598, 8.769], [5.206, 7.167, 6.96], [9.141, 9.482, 11.9], [5.641, 7.363, 8.525], [8.546, 9.056, 5.359], [7.819, 8.97, 12.719], [4.771, 2.083, 7.256], [7.656, 3.997, 5.664], [1.268, 4.62, 9.787], [1.164, 9.407, 5.521], [3.706, 4.853, 7.856], [9.131, 0.048, 5.762], [4.71, 5.03, 9.14], [3.899, 6.18, 6.92], [7.898, 3.48, 10.024], [9.299, 10.493, 7.392], [9.971, 1.167, 16.916], [6.598, 5.74, 10.652], [6.309, 3.467, 12.082], [9.624, 7.906, 7.479], [10.13, 8.592, 10.962], [1.78, 8.77, 15.498], [8.153, 9.714, 15.597], [4.712, 9.945, 10.302], [0.422, 7.996, 5.113], [2.463, 0.768, 10.231], [7.582, 9.838, 14.031], [5.402, 6.365, 9.769], [3.931, 3.467, 7.024], [6.352, 2.299, 7.123], [4.395, 0.877, 6.212], [0.125, 0.099, 5.056], [2.744, 9.601, 5.263], [8.82, 5.088, 18.386], [2.455, 2.035, 11.296], [9.46, 7.758, 5.843], [9.317, 7.161, 10.83], [7.792, 2.586, 6.47], [8.871, 6.288, 5.623], [8.571, 8.162, 15.758], [6.024, 8.254, 18.457], [8.447, 4.9, 12.138], [8.246, 1.367, 5.48], [4.936, 8.87, 11.465], [8.867, 2.793, 7.681], [4.01, 2.539, 11.437], [2.251, 5.004, 8.554], [7.91, 5.144, 8.004], [1.297, 6.652, 12.218], [3.472, 9.816, 8.035], [10.427, 9.306, 9.548], [9.906, 1.161, 20.156], [8.546, 6.47, 20.551], [1.646, 10.001, 24.176], [9.028, 5.094, 15.276], [0.574, 6.578, 20.043], [0.724, 4.136, 18.681], [1.093, 1.06, 17.016], [6.888, 6.502, 24.179], [0.59, 9.945, 20.351], [1.417, 3.789, 16.194], [1.96, 8.25, 22.36], [9.703, 10.006, 24.127], [9.7, 6.51, 24.134], [6.372, 1.2, 18.653], [1.163, 1.693, 19.427], [5.741, 1.253, 23.748], [4.49, 4.76, 22.166], [8.332, 6.506, 22.657], [3.666, 4.268, 18.146], [4.52, 8.21, 19.981], [4.49, 1.253, 22.161], [7.216, 4.755, 22.364], [7.675, 6.471, 15.406], [7.215, 1.254, 22.363], [3.356, 6.567, 20.506], [4.446, 6.513, 24.124], [8.583, 8.24, 18.631], [0.687, 6.458, 16.758], [5.744, 4.754, 23.751], [2.173, 2.884, 17.992], [7.214, 8.254, 22.366], [4.351, 4.713, 20.042], [1.964, 1.253, 22.359], [9.743, 1.254, 22.173], [9.702, 3.004, 24.128], [6.889, 10.004, 24.179], [1.961, 4.757, 22.354], [3.078, 10.002, 22.643], [4.447, 10.005, 24.116], [4.86, 1.447, 19.991], [7.216, 9.938, 18.864], [0.498, 1.252, 23.754], [9.742, 4.757, 22.174], [5.74, 8.254, 23.752], [6.731, 5.861, 17.058], [0.498, 4.753, 23.755], [3.538, 1.265, 18.402], [0.496, 8.251, 23.758], [8.508, 10.078, 20.52], [1.645, 6.499, 24.178], [5.734, 9.942, 20.271], [1.645, 3.006, 24.17], [5.758, 6.272, 19.923], [3.31, 2.993, 20.534], [7.367, 6.629, 18.848], [3.081, 6.504, 22.646], [8.33, 10.004, 22.655], [4.448, 3.005, 24.115], [9.996, 4.935, 20.088], [6.889, 3.004, 24.175], [4.316, 10.422, 15.589], [0.861, 8.71, 18.194], [8.333, 3.004, 22.654], [2.032, 10.32, 18.94], [3.08, 3.006, 22.641], [5.823, 6.71, 14.779], [8.962, 2.989, 20.372], [9.743, 8.251, 22.173], [3.407, 6.772, 16.458], [10.203, 4.584, 16.827], [10.056, 8.231, 20.031], [4.49, 8.253, 22.163], [5.074, 8.446, 16.464], [1.954, 1.716, 12.782], [5.804, 3.314, 19.9], [2.533, 10.167, 13.921], [1.911, 7.746, 16.924], [4.979, 1.596, 15.52], [7.508, 3.017, 18.354], [3.571, 2.607, 15.707], [3.322, 8.673, 18.143], [4.238, 4.201, 13.561], [6.944, 10.038, 16.595], [8.079, 7.359, 13.13], [5.22, 1.745, 13.688], [6.202, 2.602, 16.309], [1.987, 3.876, 14.101], [9.42, 2.69, 16.787], [4.725, 4.941, 16.311], [9.157, 0.668, 18.273], [4.5, 6.495, 13.14], [3.25, 9.925, 20.476]]}, "run_times": ["melt and quench of 2 cells with the learned potential PET-MAD, 64 runs (164 atoms): 2,000 to 4,723 s each on 4 vCPUs (AMD EPYC, Intel Xeon).", "r²SCAN relaxation, 128 runs (164 atoms): 108 to 701 s each on 16 vCPUs (AMD EPYC, Intel Xeon).", "HSE06 single point, 4 runs (164 atoms): 412 to 460 s each on 16 vCPUs (AMD EPYC)."]}